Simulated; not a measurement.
{"formula": "Sr2VO3(PO4)", "space_group": "Cm", "property": "Bader charges", "method": {"name": "r²SCAN, with Bader's analysis of the density", "program": "our DFT code", "known_error": "In our tests on over 100 crystals, our DFT code's and VASP's mean charges of an element differed by 0.01 e in the median, and by about 0.3 e at most, in perchlorates, where our DFT code's match a calculation with all the electrons."}, "notes": ["Sites are numbered by element in the order of the structure's list, and are given only where an element's atoms differ by 0.05 e or more.", "A Bader charge is not an oxidation state: in a salt it's usually smaller, and in an alloy it also counts how the atoms share the space.", "Our own script averages the atoms' charges, and gives any maximum of the density on a bond between two like atoms of a non-metal or metalloid to those atoms.", "The remaining notes are on the crystal's structure and ground state.", "In our tests on thirteen oxides of pentavalent V, the gap in r²SCAN was from 13% narrower than the measured one to 30% wider, and more often wider."], "values": {"mean_charges_e": {"Sr": 1.69, "V": 2.28, "P": 3.87, "O": -1.36}, "charges_of_unlike_sites_e": {"O1": -1.1, "O2": -1.44, "O3": -1.58, "O4": -1.59, "O5": -1.12}, "mean_basin_volumes_Å3": {"Sr": 18.0, "V": 7.7, "P": 2.9, "O": 17.8}}, "structure": {"cell": {"a": 7.415, "b": 9.676, "c": 4.862, "beta": 100.67}, "sites": [["Sr", "4b", 0, 0.1964, 0], ["V", "2a", 0.2993, 0, 0.5773], ["P", "2a", 0.7253, 0, 0.412], ["O", "2a", 0.1497, 0, 0.2742], ["O", "2a", 0.5287, 0, 0.5021], ["O", "2a", 0.8671, 0, 0.6824], ["O", "4b", 0.2346, 0.3686, 0.2395], ["O", "4b", 0.267, 0.1428, 0.7602]], "relaxed_in": "r²SCAN", "starting_structure": "a calculated one from the Open Quantum Materials Database"}, "ground_state": {"method": "r²SCAN", "program": "our DFT code", "energy_above_hull_meV_per_atom": 37, "magnetic_order": "none"}, "run_times": {"this_property": ["Our DFT code, r²SCAN single point with Bader charges (11 atoms, 252 k-points): 39 s on 4 vCPUs (AMD EPYC)."]}}